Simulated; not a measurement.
{"formula": "IrAs2", "space_group": "P2_1/c", "property": "relaxed structure and ground state", "method": {"name": "r²SCAN0", "program": "dft", "in_general": "The crystal is relaxed with density functional theory in a plane-wave PAW code, using r²SCAN0, a hybrid of r²SCAN with a quarter of exact exchange, with spin. DFT starts from a learned potential's guess (PET-MAD or PET-OMat) where that lies near the starting structure, and from the starting structure too where the guess goes far. A few collinear magnetic orders are tried wherever a moment survives, and the relaxation keeps the starting symmetry unless such an order lowers it. All this is at 0 K, for perfectly ordered crystals, without zero-point energy, spin–orbit coupling, a Hubbard U or long-range dispersion forces. Here r²SCAN relaxes each crystal first and searches its magnetic orders. r²SCAN0 then relaxes it again on a coarser k-mesh, and its energy is corrected to the usual mesh by the change that r²SCAN shows between the two. In HSE06, where we tested it, that leaves an error of about 2 meV per atom in an insulator, and up to 20 in a metal. Where both functionals give a crystal no moments and a gap of over 0.15 eV, and r²SCAN shows that the coarser mesh displaces its structure, that is corrected in the same way.", "caveats": ["Here k is in the reciprocal axes of the conventional cell. r²SCAN0 is meant for wide gaps. In our tests, those that it put under 5 eV were 0.8 eV too wide on average."]}, "values": {"volume_Å3_per_atom": 17.17, "density_g_per_cm3": 11.03, "formation_energy_eV_per_atom": -0.73, "band_gap_eV": 2.08, "least_direct_gap_eV": 2.43, "magnetic_order": "none"}, "structure": {"cell": {"a": 6.033, "b": 6.049, "c": 6.134, "beta": 113.03}, "sites": [["Ir", "4e", 0.2272, 0.0005, 0.2079], ["As", "4e", 0.1619, 0.1287, 0.8153], ["As", "4e", 0.3451, 0.625, 0.1261]], "relaxed_in": "r²SCAN0", "starting_structure": "a measured one from the Crystallography Open Database", "before_relaxation": {"space_group": "P2_1/c", "cell": {"a": 6.055, "b": 6.072, "c": 6.159, "beta": 113.2}, "sites": [["Ir", "4e", 0.218, 0, 0.207], ["As", "4e", 0.162, 0.134, 0.818], ["As", "4e", 0.349, 0.625, 0.13]]}}, "measured": ["Measured at an unlisted temperature: a = 6.055 Å, b = 6.072 Å, c = 6.159 Å and β = 113.20° (Acta Chemica Scandinavica, 1971; COD 9009907). The relaxed volume is 1.0% smaller. In the measured cell, the relaxed fractional coordinates put every atom within 0.06 Å of its measured place."], "notes_on_the_results": {"notes": ["Relaxed IrAs₂: space group P2_1/c, 12 atoms in the primitive cell, 17.17 Å³ per atom, 11.03 g/cm³", "Neighbours: Ir has 6 As at 2.41 to 2.50 Å and 1 Ir at 2.92 Å [IrAs₆ octahedron, angles 81 to 106°]. As1 has 3 Ir (2 at 2.41 and 1 at 2.43 Å) and 1 As at 2.43 Å. As2 has 1 As at 2.43 Å and 3 Ir (2 at 2.49 and 1 at 2.50 Å).", "Formation energy: −0.730 eV per atom, from fcc Ir (space group Fm-3m) and grey As (space group R-3m).", "Magnetism: no moments. No lower state with moments came from a search in r²SCAN, or from a start with high spins in r²SCAN0.", "r²SCAN had relaxed the crystal to 17.64 Å³ per atom.", "Band gap (r²SCAN0): 2.08 eV, indirect, from a point near k = (0.42, 0.48, −0.55) to Γ. The least direct gap is 2.43 eV, at the zone-boundary point k = (0.5, 0.5, −0.5). On this structure r²SCAN's gap is 0.96 eV, from the zone-boundary point k = (0.5, 0, 0) to Γ, and its least direct gap is 1.30 eV. Here k is in the reciprocal axes of the conventional cell. r²SCAN0 is meant for wide gaps. In our tests, those that it put under 5 eV were 0.8 eV too wide on average."]}, "run_times": {"this_calculation": ["r²SCAN single point, 5 runs (12 atoms): from 12 s (40 k-points) to 36 s (192 k-points) on 4 vCPUs, summing to 1.7 min.", "r²SCAN relaxation (12 atoms, 96 k-points, 7 steps): 9 s on 16 vCPUs (AMD EPYC).", "r²SCAN0 single point, 3 runs (12 atoms): from 30 s (40 k-points) to 54 s (40 k-points, spin-polarised) on 16 vCPUs (Intel Xeon), summing to 2.0 min.", "r²SCAN0 single point (12 atoms, 40 k-points, spin-polarised): 6.8 min on 16 vCPUs (Intel Xeon).", "r²SCAN0 relaxation (12 atoms, 40 k-points, 7 steps): 1.8 min on 16 vCPUs (Intel Xeon).", "r²SCAN single point with band energies, 2 runs (12 atoms, 5×5×5 k-mesh): 8 s (bands at 69 k-points) and 12 s (bands at 196 k-points) on 16 vCPUs (Intel Xeon).", "r²SCAN single point with band energies, 3 runs (12 atoms, 5×5×5 k-mesh): from 21 s (bands at 19 k-points) to 23 s (bands at 12 k-points) on 4 vCPUs (Intel Xeon), summing to 67 s.", "r²SCAN0 single point with band energies (12 atoms, 80 k-points, bands at 6 k-points): 72 s on 16 vCPUs (Intel Xeon).", "Together these used 3.5 vCPU-hours."]}}